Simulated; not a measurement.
{"formula": "C2H12F6N2Si", "space_group": "C2/c", "property": "electric field gradients and quadrupole couplings", "method": {"name": "r²SCAN+rVV10", "program": "dft", "known_error": "In our tests on 74 crystals, 83 quadrupole couplings of various elements lay typically 10% from the measured ones, and within 25% four times in five, though small ones can be far off."}, "notes": ["The gradients are for atoms at rest. Vzz is the tensor's principal value of largest size. A coupling is the size of eQVzz/h, for the isotope's tabulated quadrupole moment Q (Stone, IAEA, INDC(NDS)-0833, 2021). A site's number counts its element's sites in the structure's order.", "Our tests had no ²H, and no ¹⁴N in a molecule. Where water or a CH₃, NH₃ or NH₄ group turns, a measured coupling is an average, and can be far smaller.", "The remaining notes are on the crystal's structure and ground state.", "In a crystal of molecules, the gap in r²SCAN+rVV10 was typically 35 to 45% narrower than by G₀W₀ in our tests."], "structure": {"cell": {"a": 9.648, "b": 9.352, "c": 9.129, "beta": 100.68}, "sites": [["N", "8f", 0.2245, 0.0343, 0.085], ["H", "8f", 0.1161, 0.3845, 0.4294], ["H", "8f", 0.1424, 0.0887, 0.0199], ["H", "8f", 0.1428, 0.4845, 0.0724], ["H", "8f", 0.1822, 0.0282, 0.6575], ["H", "8f", 0.212, 0.3908, 0.854], ["H", "8f", 0.2329, 0.1261, 0.426], ["Si", "4e", 0, 0.7982, 0.25], ["C", "8f", 0.1946, 0.4458, 0.5042], ["F", "4e", 0, 0.6181, 0.25], ["F", "4e", 0, 0.9795, 0.25], ["F", "8f", 0.0049, 0.2001, 0.9366], ["F", "8f", 0.1797, 0.2004, 0.78]], "relaxed_in": "r²SCAN+rVV10", "starting_structure": "a calculated one from the Materials Project"}, "values": {"sites": {"N": {"Vzz_1e21_V_per_m2": 2.08, "asymmetry": 0.16, "Vzz_axis": "towards a neighbouring C", "isotope": "14N", "quadrupole_coupling_size_MHz": 1.03, "highest_NQR_line_MHz": 0.811}, "H1": {"Vzz_1e21_V_per_m2": 2.81, "asymmetry": 0.06, "isotope": "2H", "quadrupole_coupling_size_MHz": 0.194, "highest_NQR_line_MHz": 0.149}, "H2": {"Vzz_1e21_V_per_m2": 2.72, "asymmetry": 0.03, "isotope": "2H", "quadrupole_coupling_size_MHz": 0.188, "highest_NQR_line_MHz": 0.142}, "H3": {"Vzz_1e21_V_per_m2": 2.8, "asymmetry": 0.07, "isotope": "2H", "quadrupole_coupling_size_MHz": 0.194, "highest_NQR_line_MHz": 0.148}, "H4": {"Vzz_1e21_V_per_m2": 3.08, "asymmetry": 0.03, "isotope": "2H", "quadrupole_coupling_size_MHz": 0.213, "highest_NQR_line_MHz": 0.161}, "H5": {"Vzz_1e21_V_per_m2": 3.01, "asymmetry": 0.04, "isotope": "2H", "quadrupole_coupling_size_MHz": 0.208, "highest_NQR_line_MHz": 0.158}, "H6": {"Vzz_1e21_V_per_m2": 2.79, "asymmetry": 0.06, "isotope": "2H", "quadrupole_coupling_size_MHz": 0.193, "highest_NQR_line_MHz": 0.147}, "Si": {"Vzz_1e21_V_per_m2": 0.6, "asymmetry": 0.65}, "C": {"Vzz_1e21_V_per_m2": 4.02, "asymmetry": 0.01}, "F1": {"Vzz_1e21_V_per_m2": 11.2, "asymmetry": 0.23}, "F2": {"Vzz_1e21_V_per_m2": 11.0, "asymmetry": 0.15}, "F3": {"Vzz_1e21_V_per_m2": 11.0, "asymmetry": 0.14}, "F4": {"Vzz_1e21_V_per_m2": 10.5, "asymmetry": 0.27}}}, "ground_state": {"method": "r²SCAN+rVV10", "program": "dft", "energy_above_hull_meV_per_atom": 51, "magnetic_order": "none"}, "notes_on_the_results": {"notes": ["By Löwdin's projections, N's p orbital along the axis of Vzz holds 1.27 electrons, and the two across it 1.41 each on average. These counts move charge from anions to cations, so they compare only between sites with like neighbours, and to about 0.03 electron. In our tests an imbalance of under 0.2 electron followed the gradient poorly."]}, "run_times": {"this_property": ["r²SCAN+rVV10 single point with electric field gradients (46 atoms, 100 k-points): 20 s on 16 vCPUs (Intel Xeon).", "r²SCAN+rVV10 single point (46 atoms, 100 k-points): 25 s on 16 vCPUs (Intel Xeon).", "Together these used 12 vCPU-minutes."]}}